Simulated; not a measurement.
{"formula": "RbNi(CN)2Cl", "space_group": "I4/mmm", "property": "a calculation that gave no result", "of": {"calculation": "a fit to the energies of spin orders", "settings": {"transition": "Néel"}}, "method": {"name": "a fit to the energies of spin orders, for the crystal as relaxed in r²SCAN", "program": "The DFT code for the ground state"}, "notes": ["The remaining notes are on the crystal's structure and ground state.", "r²SCAN can choose the wrong magnetic order, or give one to a crystal that really has none."], "caution": "The crystal's structure or ground state is in some doubt; see the notes after the results.", "structure": {"cell": {"a": 7.054, "c": 10.958}, "sites": [["Rb", "4d", 0, 0.5, 0.25], ["Ni", "2a", 0, 0, 0], ["Ni", "2b", 0, 0, 0.5], ["C", "8h", 0.1827, 0.1827, 0], ["N", "8h", 0.2991, 0.2991, 0], ["Cl", "4e", 0, 0, 0.2745]], "relaxed_in": "r²SCAN", "starting_structure": "a calculated one from the Materials Project"}, "ground_state": {"method": "r²SCAN", "program": "dft", "energy_above_hull_meV_per_atom": 178, "magnetic_order": "antiferromagnetic"}, "notes_on_the_results": {"notes": ["The script that sets up and analyses its runs stopped with an error, which tells nothing about the crystal or the program.", "The remaining notes are on the crystal's structure and ground state.", "Without a U, the gap in r²SCAN of a compound with moments on an open d shell can be several times too narrow."]}, "run_times": {"this_calculation": ["r²SCAN single point, 4 runs (28 atoms, spin-polarised): from 11 s (3×3×3 k-mesh) to 13 s (24 k-points) on 16 vCPUs (AMD EPYC), summing to 47 s.", "r²SCAN single point, 2 runs (28 atoms, 36 k-points, spin-polarised): 24 to 28 s each on 4 vCPUs (AMD EPYC).", "UppASD, classical Heisenberg Monte Carlo temperature scan with the model's ground state, unfinished (2 spins and 4 couplings per cell, supercells of some thousands of spins): 56 s on 16 vCPUs (AMD EPYC).", "Together these used 31 vCPU-minutes."]}}